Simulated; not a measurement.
{"formula": "Bi2WO4(TeO3)2", "space_group": "C2/c", "property": "point defect", "of": {"defect": "O vacancy", "site": ["O", "8f", 0.0021, 0.0961, 0.8998]}, "method": {"name": "DD-RSH-CAM supercell at one k-point, with the atoms held where r²SCAN+rVV10 left them after a search in PBEsol, and corrected for its size", "program": "VASP 6.6.1, with our DFT code for the band gap and the permittivities, and pydefect 0.10.1 for the correction", "known_error": "Seven anion vacancies' levels were 0.2 eV from measured ones on average."}, "notes": ["The remaining notes are on the crystal's structure and ground state.", "Without spin–orbit coupling, a wide gap in r²SCAN+rVV10 of an oxide of Bi is typically within about 10% of the measured edge of absorption.", "With spin–orbit coupling a gap in r²SCAN+rVV10 is usually too narrow, so it needn't be nearer the real one than the gap without."], "caution": "Some of these results are doubtful; see the notes after them.", "values": {"host_band_gap_eV": 4.59, "stable_charges": [2, 0, -2], "transition_levels": [{"charges": "+2/0", "above_valence_band_eV": 2.57, "below_conduction_band_eV": 2.02}, {"charges": "0/-2", "above_valence_band_eV": 4.35, "below_conduction_band_eV": 0.23}]}, "structure": {"cell": {"a": 12.478, "b": 5.584, "c": 12.224, "beta": 91.19}, "sites": [["Bi", "8f", 0.0921, 0.2443, 0.0463], ["W", "4e", 0, 0.8142, 0.25], ["Te", "8f", 0.1928, 0.2682, 0.3581], ["O", "8f", 0.0021, 0.0961, 0.8998], ["O", "8f", 0.0761, 0.3942, 0.4383], ["O", "8f", 0.1101, 0.3849, 0.7409], ["O", "8f", 0.1156, 0.1096, 0.2453], ["O", "8f", 0.2186, -0.0024, 0.4499]], "relaxed_in": "r²SCAN+rVV10", "starting_structure": "a calculated one from the Materials Project"}, "ground_state": {"method": "r²SCAN+rVV10", "program": "our DFT code", "energy_above_hull_meV_per_atom": 0, "magnetic_order": "none"}, "notes_on_the_results": {"notes": ["Charges from +2 to −2 were calculated, in a supercell of 90 atoms whose images lie 10.4 Å apart. There, at one mean-value k-point, away from Γ, VASP relaxed 18 defect structures with PBEsol, and then, with r²SCAN+rVV10, the best at each charge that the defect held. A relaxation stops, often at its first step in the second functional, once it is predicted to gain under 4 meV more in the first or 8 meV in the second, and that gain is counted. One that runs out of steps may have up to 50 meV left. The size correction (after Kumagai and Oba) uses a static permittivity of 17 to 32 by axis. Of three sites it is on the one that is lowest at a charge of +2, by 0.10 and 0.13 eV in PBEsol. Its other charges were started only there, and on another site its levels may differ. Of the five sites that O has, only three were calculated.", "VASP then ran DD-RSH-CAM on five of the defect's structures and on the perfect cell, with the atoms held. Those are the states that were stable in r²SCAN or might become so, and the hybrid hasn't tested any other charge. The valence-band top is the perfect cell's highest level, moved by r²SCAN's step from its k-point to the true top, and the gap of 4.6 eV is DD-RSH-CAM's by our DFT code. These values leave out spin–orbit coupling, which narrows the ground state's gap by 0.27 eV. DD-RSH-CAM's share of exact exchange falls from 100% at short range to 19% at long range, which is the inverse of the crystal's electronic permittivity, and is half way between at 0.4 Å. Where a band edge is made of d levels whose shell isn't full, DD-RSH-CAM's gap can be far too wide: by 1 to 3 eV in the monoxides from MnO to NiO (Liu et al., 2020, J. Phys.: Condens. Matter 32, 015502). In our tests it is 0.7 eV too wide in TiO₂, whose shell is empty, and in LiCoO₂, whose cobalt has no moment, it is 6.5 eV where HSE06 gives 4.2.", "As the Fermi level rises through the gap, the defect's charge goes from +2 to 0, then −2. (+2/0) lies 2.57 eV above the valence-band top and 2.02 eV below the conduction-band bottom. It takes more than one electron at once (negative U), and there the charge +1 lies 0.28 eV higher. (0/−2) lies 4.35 eV above the valence-band top and 0.23 eV below the conduction-band bottom. It takes more than one electron at once (negative U), and there the charge −1 lies 0.51 eV higher.", "Counting from the valence-band top, the study from r²SCAN+rVV10's energies, in HSE06's gap of 3.9 eV, has (+2/0) at 2.03 eV. That puts (+2/0) 1.88 eV below HSE06's conduction-band bottom.", "At a charge of +2, one O atom nearby moves 2.0 Å, into the empty site (so that the vacancy is then on that atom's site), and then has 1 W at 1.82 Å. At a charge of 0, one O atom nearby moves 2.6 Å, into the empty site (so that the vacancy is then on that atom's site), and then has 1 W at 1.88 Å and 1 Bi at 2.28 Å. At a charge of −2, its nearest W (at first 1.90 Å away) moves about 0.2 Å inwards, and its nearest Bi (at first 2.25 Å away) moves about 0.55 Å inwards.", "At a charge of +2, DD-RSH-CAM leaves a force of 1.4 eV/Å, net of any in the perfect cell, on an atom, so that state might gain up to some tenths of an eV by relaxing.", "That near the conduction-band bottom, and at so high a charge, (0/−2) may not lie in the gap at all, given the error of the correction for the cell's size.", "At a charge of +2 and 0 the vacancy has moved from the site that is named to a neighbouring one, which may be of another kind. Only the nearest neighbours are listed, so longer bonds may be left out.", "In the study in r²SCAN, the last electron at a charge of −2 is bound hardly more deeply, if at all, than one that traps itself in the perfect crystal, which gains 0.42 eV with its self-interaction avoided. So it may belong or pass to the host, and that charge may not be stable.", "The remaining notes are on the crystal's structure and ground state.", "The ground state's band edges weren't searched for again with spin–orbit coupling, so its gap with that may be too wide."]}, "run_times": {"this_property": ["Our DFT code, r²SCAN DFPT permittivity and Born charges with their ground state (30 atoms, 24 k-points, further k-points of its own for the field's response): 24 s on 16 vCPUs (AMD EPYC).", "Our DFT code, RPA@r²SCAN dielectric matrix at one q-point with its ground state (30 atoms, 3 k-points, 1,776 empty bands, 150 eV screening cutoff): 1.8 min on 16 vCPUs (Intel Xeon).", "Our DFT code, DD-RSH-CAM single point (30 atoms, 24 k-points): 4.0 min on 16 vCPUs (Intel Xeon).", "Our DFT code, DD-RSH-CAM's screened stand-in single point with band energies (30 atoms, 24 k-points, bands at 1 k-point): 4.6 min on 16 vCPUs (Intel Xeon).", "Our DFT code, r²SCAN single point (30 atoms, 24 k-points): 17 s on 4 vCPUs (AMD EPYC).", "Our DFT code, r²SCAN single point (30 atoms, 108 k-points): 17 s on 16 vCPUs (AMD EPYC).", "Our DFT code, r²SCAN single point with band energies, 2 runs (30 atoms, 24 k-points): 10 s (bands at 44 k-points) and 10 s (bands at 12 k-points) on 16 vCPUs (AMD EPYC).", "Our DFT code, HSE06 single point with band energies (30 atoms, 24 k-points, bands at 1 k-point): 2.9 min on 16 vCPUs (AMD EPYC).", "Our DFT code, r²SCAN single point with band energies (30 atoms, 60 k-points, bands at 4 k-points): 19 s on 16 vCPUs (Intel Xeon).", "Our DFT code, r²SCAN DFPT Γ-point phonons, permittivity and Born charges with their ground state (30 atoms, 24 k-points, further k-points of its own for the field's response): 1.8 min on 16 vCPUs (Intel Xeon).", "pydefect, finite-size charge corrections, 22 runs: 2 to 4 s each on 4 vCPUs, summing to 61 s.", "Its runs, timed or not, include those on the perfect crystal, and the semilocal search for the defect's structures."]}}